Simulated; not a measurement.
{"formula": "Mg3MnTa3N8", "space_group": "R-3m", "property": "altermagnetism and spin splitting", "method": {"name": "r²SCAN", "program": "dft", "known_error": "Its classing of a given order agreed with a second analysis for all 137 antiferromagnets in our tests, so it is as sure as the calculated order and structure."}, "notes": ["The values leave out spin–orbit coupling.", "The remaining notes are on the crystal's structure and ground state.", "r²SCAN can give a metal moments that are too large, or that the real one lacks, and can choose the wrong order."], "caution": "The crystal's structure or ground state is in some doubt; see the notes after the results.", "values": {"is_altermagnet": false, "largest_spin_moment_within_a_sphere_μB": 2.57}, "structure": {"cell": {"a": 6.054, "c": 15.209}, "sites": [["Mg", "9d", 0.5, 0, 0.5], ["Mn", "3a", 0, 0, 0], ["Ta", "9e", 0.5, 0, 0], ["N", "6c", 0, 0, 0.253], ["N", "18h", 0.1613, 0.8387, 0.074]], "relaxed_in": "r²SCAN", "starting_structure": "a calculated one from the Alexandria database"}, "ground_state": {"method": "r²SCAN", "program": "dft", "energy_above_hull_meV_per_atom": 83, "magnetic_order": "antiferromagnetic"}, "notes_on_the_results": {"notes": ["In the calculated order, spins are parallel out to 6.05 Å, and opposed in all of the Mn–Mn pairs at 6.16 Å and in all at 8.64 Å. The real crystal's pattern can be another.", "It isn't an altermagnet, since a translation takes one spin's atoms to the other's, which makes the two spins' bands the same at every k-point. None of the orders that were searched is one.", "The remaining notes are on the crystal's structure and ground state.", "The ground state's Fermi level lies about 0.8 eV above a gap of about 0.7 eV, with 2 electrons between them for every 30 atoms.", "Without a U, r²SCAN may turn an insulating nitride with moments into a metal: in our tests HSE06 opened a gap of over 0.3 eV in 12 of 40 such metals."]}}